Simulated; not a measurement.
{"formula": "UNb3O10", "space_group": "Fddd", "property": "electric field gradients and quadrupole couplings", "method": {"name": "r²SCAN+U (U = 1 eV on uranium)", "program": "dft", "known_error": "In our tests on 74 crystals, none a known magnet or with a U, 83 quadrupole couplings lay typically 10% from the measured ones, but small ones can be far off, and in four salts with nearly degenerate d orbitals Fe's Mössbauer splittings were mostly 1.6 to 3 times too large."}, "notes": ["The gradients are for atoms at rest. Vzz is the tensor's principal value of largest size. A coupling is the size of eQVzz/h, for the isotope's tabulated quadrupole moment Q (Stone, IAEA, INDC(NDS)-0833, 2021). A site's number counts its element's sites in the structure's order.", "Spin–orbit coupling is left out, which can move the gradients at and beside U. In our tests it moved some heavy elements' by next to nothing, and Bi's in Bi₂Se₃ by over half.", "The gradients are those of the magnetic state, whose order, uneven filling of the orbitals or slight distortion can give a site a gradient or an asymmetry that the structure's symmetry forbids. Where it makes a site's atoms differ, the largest is given. An NQR line leaves out the hyperfine field of that order, which would split it.", "The remaining notes are on the crystal's structure and ground state.", "The ground state's moments on uranium are the spins alone, without the orbital moments that spin–orbit coupling brings. The real moments on uranium, and their order, may be quite different, or they may vanish.", "In our tests on UO₂, CeO₂ and CeF₃, the gap in r²SCAN+U was about 1 to 3 eV too narrow (against the measured gaps in Chen and Kaltsoyannis, J. Phys. Chem. C 126, 11426, 2022; Lukens et al., Chemical Science, 2023; and Itoh et al., Journal of Luminescence, 2009).", "With spin–orbit coupling a gap in r²SCAN+U is usually too narrow, so it needn't be nearer the real one than the gap without.", "r²SCAN+U can choose the wrong magnetic order, or give one to a crystal that really has none."], "caution": "Some of these results are doubtful; see the notes after them.", "structure": {"origin_choice": 2, "cell": {"a": 7.449, "b": 12.857, "c": 15.871}, "sites": [["U", "8a", 0.125, 0.125, 0.125], ["Nb", "8b", 0.125, 0.125, 0.625], ["Nb", "16g", 0.125, 0.125, 0.3849], ["O", "16f", 0.125, 0.3271, 0.125], ["O", "16g", 0.125, 0.125, 0.0071], ["O", "16g", 0.125, 0.125, 0.5004], ["O", "32h", 0.0712, 0.2735, 0.8779]], "relaxed_in": "r²SCAN+U (U = 1 eV on uranium)", "starting_structure": "a measured one from the Crystallography Open Database"}, "values": {"sites": {"U": {"Vzz_1e21_V_per_m2": null}, "Nb1": {"Vzz_1e21_V_per_m2": -5.79, "asymmetry": 0.42, "Vzz_axis": "along a", "isotope": "93Nb", "quadrupole_coupling_size_MHz": 44.8, "highest_NQR_line_MHz": 7.35}, "Nb2": {"Vzz_1e21_V_per_m2": -8.56, "asymmetry": 0.7, "Vzz_axis": "at 90° to its shortest bond (to O)", "isotope": "93Nb", "quadrupole_coupling_size_MHz": 66.3, "highest_NQR_line_MHz": 10.6}, "O1": {"Vzz_1e21_V_per_m2": -2.66, "asymmetry": 0.49, "isotope": "17O", "quadrupole_coupling_size_MHz": 1.65, "highest_NQR_line_MHz": 0.474}, "O2": {"Vzz_1e21_V_per_m2": 3.36, "asymmetry": 0.15, "isotope": "17O", "quadrupole_coupling_size_MHz": 2.08, "highest_NQR_line_MHz": 0.62}, "O3": {"Vzz_1e21_V_per_m2": 1.47, "asymmetry": 0.83, "isotope": "17O", "quadrupole_coupling_size_MHz": 0.908, "highest_NQR_line_MHz": 0.247}, "O4": {"Vzz_1e21_V_per_m2": -2.26, "asymmetry": 0.74, "isotope": "17O", "quadrupole_coupling_size_MHz": 1.4, "highest_NQR_line_MHz": 0.386}}}, "ground_state": {"method": "r²SCAN+U", "program": "dft", "energy_above_hull_meV_per_atom": 3, "magnetic_order": "ferromagnetic", "kind_of_order_is_decided_in_this_method": false}, "notes_on_the_results": {"notes": ["In 10²¹ V/m², Vzz comes out as −20.5 (asymmetry 0.23) at U. That isn't given as a value, since the f shell may be partly filled, and this calculation can't be relied on for which of its orbitals are filled.", "By Löwdin's projections, Nb1's d orbitals hold 2.95 electrons, and dxy + dx²−y² − (dxz + dyz)/2 − dz² is −0.01, with z along the axis of Vzz; Nb2's d orbitals hold 2.97 electrons, and dxy + dx²−y² − (dxz + dyz)/2 − dz² is +0.01, with z along the axis of Vzz. These counts move charge from anions to cations, so they compare only between sites with like neighbours, and to about 0.03 electron. A positive imbalance makes Vzz more positive, but uneven p orbitals, which aren't counted, often outweigh it.", "Where the asymmetry is near 1, Vzz's sign and axis say little.", "The remaining notes are on the crystal's structure and ground state.", "The magnetic order is undecided, since the lowest states are too close to rank with confidence.", "The electrons with a U may settle in several states, and this is the lowest that a search found in this cell."]}, "run_times": {"this_property": ["r²SCAN+U single point with electric field gradients (28 atoms, 5×5×5 k-mesh, spin-polarised): 33 s on 16 vCPUs (AMD EPYC).", "r²SCAN+U single point (28 atoms, 5×5×5 k-mesh, spin-polarised): 39 s on 16 vCPUs (AMD EPYC).", "Together these used 19 vCPU-minutes."]}}